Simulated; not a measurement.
{"formula": "CePtCd", "space_group": "P-62m", "property": "surface energy and work function", "of": {"face": "(1 0 -1 0)", "terminations": ["Cd, with CePtCd at 1.65 Å beneath it as cut", "Pt, with Ce at 0.50 Å beneath it as cut"]}, "method": {"name": "r²SCAN on a slab", "program": "dft"}, "notes": ["The cut breaks 19.2 Ce–Cd (3.33 to 3.41 Å), 9.6 Ce–Pt (3.09 to 3.14 Å) and 9.6 Pt–Cd (2.94 Å) bonds per nm², for the two new faces together.", "The slab's two sides differ, so its energy and stress are their means, and any pair of numbers is in the order of the terminations.", "The slab is bare and stoichiometric. A learned potential (PET-OMat) chose its cut and starting positions, from which r²SCAN relaxed it, with its middle held.", "The values leave out spin–orbit coupling.", "The remaining notes are on the crystal's structure and ground state.", "r²SCAN leaves the 4f electron of trivalent Ce at the Fermi level, which can make an insulator a metal. A partly filled 4f shell has several states in r²SCAN, and a calculation can end in one that is up to 0.1 eV per atom above the lowest.", "r²SCAN can give a metal moments that are too large, or that the real one lacks, and can choose the wrong order."], "caution": "Some of these results are doubtful; see the notes after them.", "values": {"mean_surface_energy_J_per_m2": null, "work_function_eV": null}, "structure": {"cell": {"a": 7.679, "c": 4.069}, "sites": [["Ce", "3f", 0.4088, 0, 0], ["Pt", "1a", 0, 0, 0], ["Pt", "2d", "1/3", "2/3", 0.5], ["Cd", "3g", 0.7518, 0, 0.5]], "relaxed_in": "r²SCAN", "starting_structure": "a calculated one from the Materials Project", "slab": {"atoms": 18, "thickness_A": 13.3, "surface_cell": {"a": 4.07, "b": 7.68, "gamma": 90.0}}}, "ground_state": {"method": "r²SCAN", "program": "dft", "energy_above_hull_meV_per_atom": 0, "magnetic_order": "ferromagnetic", "kind_of_order_is_decided_in_this_method": false}, "notes_on_the_results": {"notes": ["Those differ slightly, which adds to the error of any difference between the runs, and can by itself fail a check.", "The slab, or the cell that it's set against, may not have kept the crystal's state of spins and orbitals. So its figures are unreliable, and none is given as a value.", "The remaining notes are on the crystal's structure and ground state.", "The magnetic order is undecided, since the lowest states are too close to rank with confidence."], "on_the_method": {"known_error": "None applies, since it gives no value."}}, "run_times": {"this_property": ["The learned potential PET-OMat, first guess at the structure, which DFT may not use (18 atoms): 11 s on 4 vCPUs (Intel Xeon).", "The learned potential PET-OMat, screening and relaxations of candidate slabs, 3 runs (at most 96 atoms): from 45 s (1 face) to 3.0 min (9 faces) on 16 vCPUs (AMD EPYC), summing to 4.8 min.", "r²SCAN relaxation in a fixed cell (72 atoms, 12 k-points, spin-polarised, cell with vacuum, 7 steps): 43 min on 32 vCPUs (Intel Xeon).", "r²SCAN relaxation in a fixed cell, 2 runs (spin-polarised, cell with vacuum): 41 min (54 atoms, 15 k-points, 7 steps) and 81 min (36 atoms, 25 k-points, 26 steps) on 16 vCPUs (Intel Xeon).", "r²SCAN single point, unfinished (72 atoms, 20 k-points, spin-polarised, cell with vacuum): 5.0 h on 32 vCPUs (Intel Xeon).", "r²SCAN relaxation in a fixed cell, with its SCF unconverged (18 atoms, 45 k-points, spin-polarised, cell with vacuum): 14 min on 16 vCPUs (Intel Xeon).", "r²SCAN relaxation in a fixed cell (18 atoms, 45 k-points, spin-polarised, cell with vacuum, 5 steps): 53 min on 32 vCPUs (Intel Xeon).", "r²SCAN single point, with its SCF unconverged, 3 runs (18 atoms, spin-polarised): from 40 min (112 k-points, cell with vacuum) to 2.5 h (640 k-points) on 16 vCPUs (Intel Xeon), summing to 5.4 h.", "r²SCAN single point, with its SCF unconverged, 2 runs (36 atoms, 280 k-points, spin-polarised): 2.4 h each on 32 vCPUs (Intel Xeon).", "r²SCAN single point, 3 runs (18 atoms, spin-polarised): from 1.7 h (112 k-points, cell with vacuum) to 3.9 h (640 k-points) on 32 vCPUs (Intel Xeon), summing to 7.5 h.", "r²SCAN single point (36 atoms, 56 k-points, spin-polarised, cell with vacuum): 37 min on 16 vCPUs (Intel Xeon).", "r²SCAN single point (54 atoms, 40 k-points, spin-polarised, cell with vacuum): 37 min on 32 vCPUs (Intel Xeon).", "r²SCAN single point, out of memory (36 atoms, 280 k-points, spin-polarised): 2 s on 32 vCPUs (Intel Xeon).", "Together these used 756 vCPU-hours.", "These runs were for 4 cuts of its faces together."]}}